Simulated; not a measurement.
{"formula": "TiGe", "space_group": "Cmcm", "property": "band gap", "method": {"name": "HSE06, without phonons or spin–orbit coupling", "program": "dft", "known_error": "In our tests HSE06 closed several narrow gaps, of up to 0.3 eV, and an optical one of 0.75 eV. A zero can also be false where the real crystal has a lower symmetry."}, "structure": {"cell": {"a": 3.62, "b": 9.571, "c": 3.688}, "sites": [["Ti", "4c", 0, 0.1385, 0.25], ["Ge", "4c", 0, 0.406, 0.25]], "relaxed_in": "r²SCAN", "starting_structure": "a calculated one from the Open Quantum Materials Database"}, "values": {"band_gap_eV": 0.0}, "ground_state": {"method": "r²SCAN", "program": "dft", "energy_above_hull_meV_per_atom": 39, "band_gap_eV": 0.0, "magnetic_order": "none"}, "run_times": {"this_property": ["HSE06 single point with band energies (4 atoms, 288 k-points, bands at 11 k-points): 77 s on 16 vCPUs (AMD EPYC)."]}}